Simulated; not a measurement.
{"formula": "La3FeSiS7", "space_group": "P6_3", "property": "surface energy and band edges", "of": {"face": "(1 0 -1 0)", "termination": "S, with S at 0.55 Å and La at 1.05 Å beneath it as cut"}, "method": {"name": "r²SCAN on a slab", "program": "dft"}, "notes": ["Those differ slightly, which adds to the error of any difference between the runs, and can by itself fail a check.", "The cut breaks 13.3 La–S (2.95 to 3.10 Å) bonds per nm², for the two new faces together.", "The slab is bare and stoichiometric. A learned potential (PET-OMat) chose its cut and starting positions, from which r²SCAN relaxed it.", "The remaining notes are on the crystal's structure and ground state.", "r²SCAN can choose the wrong magnetic order, or give one to a crystal that really has none."], "caution": "Some of these results are doubtful; see the notes after them.", "values": {"surface_energy_J_per_m2": null, "ionisation_energy_eV": null, "electron_affinity_eV": null}, "structure": {"cell": {"a": 10.297, "c": 5.836}, "sites": [["La", "6c", 0.1264, 0.3563, 0], ["Fe", "2a", 0, 0, 0.2406], ["Si", "2b", "1/3", "2/3", 0.5826], ["S", "2b", "1/3", "2/3", 0.2226], ["S", "6c", 0.0841, 0.2376, 0.4753], ["S", "6c", 0.1144, 0.5883, 0.7199]], "relaxed_in": "r²SCAN", "starting_structure": "a calculated one from the Materials Project", "slab": {"atoms": 48, "thickness_A": 17.8, "surface_cell": {"a": 5.84, "b": 10.3, "gamma": 90.0}}}, "ground_state": {"method": "r²SCAN", "program": "dft", "energy_above_hull_meV_per_atom": 44, "magnetic_order": "antiferromagnetic"}, "notes_on_the_results": {"notes": ["More than 3.5 Å below the face, neighbouring atoms move 0.6 Å against each other as the slab relaxes, so it may no longer be a piece of this crystal. So its figures are unreliable, and none is given as a value.", "The remaining notes are on the crystal's structure and ground state.", "Started from a learned potential's guess instead, DFT relaxes the crystal into another form, with space group P1 and 22.71 Å³ per atom, which is 7 meV per atom lower, and which the energy above the hull doesn't count.", "Without a U, the gap in r²SCAN of a compound with moments on an open d shell can be several times too narrow."], "on_the_method": {"known_error": "None applies, since it gives no value."}}, "run_times": {"this_property": ["The learned potential PET-OMat, first guess at the structure, which DFT may not use (24 atoms): 11 s on 4 vCPUs (AMD EPYC).", "The learned potential PET-OMat, screening and relaxations of candidate slabs, 5 runs: from 79 s (at most 96 atoms, 1 face) to 7.7 min (at most 96 atoms, 12 faces) on 16 vCPUs, summing to 18 min.", "r²SCAN relaxation in a fixed cell, 9 runs (spin-polarised, cell with vacuum): from 1.9 min (48 atoms, 8 k-points, 8 steps) to 17 min (72 atoms, 16 k-points, 5 steps) on 16 vCPUs, summing to 59 min.", "r²SCAN relaxation in a fixed cell (120 atoms, 16 k-points, spin-polarised, cell with vacuum, 7 steps): 23 min on 32 vCPUs (Intel Xeon).", "r²SCAN single point, 20 runs (spin-polarised): from 30 s (48 atoms, 3 k-points, cell with vacuum) to 28 min (120 atoms, 9 k-points, cell with vacuum) on 16 vCPUs, summing to 95 min.", "r²SCAN single point, 3 runs (spin-polarised, cell with vacuum): from 10 min (72 atoms, 40 k-points) to 54 min (120 atoms, 30 k-points) on 32 vCPUs (Intel Xeon), summing to 92 min.", "r²SCAN single point with band energies, 3 runs (spin-polarised): from 31 s (24 atoms, 45 k-points, bands at 1 k-point) to 11 min (72 atoms, 10 k-points, bands at 22 k-points, cell with vacuum) on 16 vCPUs, summing to 16 min.", "r²SCAN single point with band energies (24 atoms, 16 k-points, bands at 1 k-point, spin-polarised): 42 s on 4 vCPUs (Intel Xeon).", "r²SCAN single point with band energies (72 atoms, 40 k-points, bands at 22 k-points, spin-polarised, cell with vacuum): 15 min on 32 vCPUs (Intel Xeon).", "HSE06 single point with band energies (24 atoms, 16 k-points, bands at 1 k-point, spin-polarised): 2.1 min on 16 vCPUs (AMD EPYC).", "PBEsol+U single point, 2 runs (24 atoms, 12 k-points, spin-polarised): 23 to 24 s each on 4 vCPUs (AMD EPYC).", "PBEsol+U search for the lowest filling of the orbitals (24 atoms, 12 k-points, spin-polarised, light settings): 2.6 min on 4 vCPUs (AMD EPYC).", "HSE06 single point with band energies (24 atoms, 16 k-points, bands at 1 k-point, spin-polarised): 3.9 min on 32 vCPUs (AMD EPYC).", "HSE06 single point, 2 runs (48 atoms, spin-polarised, cell with vacuum): 5.0 min (6 k-points) and 13 min (3 k-points) on 16 vCPUs.", "HSE06 single point, 2 runs (spin-polarised, cell with vacuum): 11 min (48 atoms, 8 k-points) and 23 min (72 atoms, 4 k-points) on 32 vCPUs.", "r²SCAN single point, 3 runs (72 atoms, spin-polarised, cell with vacuum): from 17 min (9 k-points) to 35 min (36 k-points) on 16 vCPUs (Intel Xeon), summing to 86 min.", "r²SCAN single point (72 atoms, 9 k-points, spin-polarised, cell with vacuum): 43 min on 32 vCPUs (Intel Xeon).", "r²SCAN single point, with its SCF unconverged (72 atoms, 9 k-points, spin-polarised, cell with vacuum): 10 min on 16 vCPUs (AMD EPYC).", "r²SCAN relaxation in a fixed cell (72 atoms, 21 k-points, spin-polarised, cell with vacuum, 6 steps): 2.4 h on 16 vCPUs (AMD EPYC).", "Together these used 232 vCPU-hours.", "These runs were for 8 cuts of its faces together."]}}